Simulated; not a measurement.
{"formula": "YCuS2", "space_group": "P2/m", "property": "Bader charges", "method": {"name": "r²SCAN, with Bader's analysis of the density", "program": "our DFT code", "known_error": "In our tests on over 100 crystals, our DFT code's and VASP's mean charges of an element differed by 0.01 e in the median, and by about 0.3 e at most, in perchlorates, where our DFT code's match a calculation with all the electrons."}, "notes": ["A Bader charge is not an oxidation state: in a salt it's usually smaller, and in an alloy it also counts how the atoms share the space.", "Our own script averages the atoms' charges, and gives any maximum of the density on a bond between two like atoms of a non-metal or metalloid to those atoms.", "The remaining notes are on the crystal's structure and ground state.", "r²SCAN puts Cu's and Ag's filled d levels too high, so such a compound's gap is typically 0.6 to 1.1 eV too narrow, and can close."], "caution": "The crystal's structure or ground state is in some doubt; see the notes after the results.", "structure": {"cell": {"a": 6.16, "b": 3.905, "c": 6.794, "beta": 90.45}, "sites": [["Y", "1a", 0, 0, 0], ["Y", "1f", 0, 0.5, 0.5], ["Cu", "2m", 0.3752, 0, 0.327], ["S", "2m", 0.2502, 0, 0.6645], ["S", "2n", 0.2521, 0.5, 0.1719]], "relaxed_in": "r²SCAN", "starting_structure": "a calculated one from the Alexandria database"}, "values": {"mean_charges_e": {"Y": 1.98, "Cu": 0.5, "S": -1.24}, "mean_basin_volumes_Å3": {"Y": 14.1, "Cu": 13.7, "S": 27.0}}, "ground_state": {"method": "r²SCAN", "program": "our DFT code", "energy_above_hull_meV_per_atom": 7, "magnetic_order": "none"}, "notes_on_the_results": {"notes": ["The remaining notes are on the crystal's structure and ground state.", "The crystal lies 7 meV per atom above another structure of this formula, one from the Materials Project in space group Pnma."]}, "run_times": {"this_property": ["Our DFT code, r²SCAN single point with Bader charges (8 atoms, 216 k-points): 18 s on 4 vCPUs (AMD EPYC)."]}}